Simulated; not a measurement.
{"formula": "ScCo2RuB", "space_group": "P4/mmm", "property": "relaxed structure and formation energy", "method": {"name": "r²SCAN", "program": "dft", "known_error": "On magnetic metals in our tests, it missed measured formation enthalpies by 0.08 eV per atom and volumes by 2% on average. Its competing phases and elements may have used any of our builds. Put on one zero, their energies agreed within 0.13 meV per atom in nine of ten, but about one magnetic run in fifty ended in another state."}, "notes": ["A learned potential took the relaxation's first steps, and DFT finished it. No distortion of lower symmetry was looked for, except any that an order of spins or orbitals brings, so the crystal may be unstable against one.", "The hull is built from a list of measured and predicted phases of these elements, in the same method. Most of those were relaxed by a learned potential and then loosely by DFT, which in a few left the potential's cell as it was.", "In our tests the cohesive energies of 22 transition metals missed by 0.4 eV per atom on average, and a compound carries its elements' errors in proportion.", "The states at the Fermi level are averaged over about 0.1 eV.", "Our list of phases has no other structure of this formula, so none was compared.", "r²SCAN puts the magnetic metals Cr, Fe and Co too low in energy beside many of their compounds, so one that has been made can seem unstable, most of all where that element is among its competing phases. In our tests, the formation energies of CoSb, Co₂P, Zr₂Co, HfCo₂, FeGe, FeSi and Cr₃Si lay about 0.1 to 0.2 eV per atom above measured ones, but those of Pt's alloys with Cr or Fe (CrPt₃, FePt, FePt₃ and Fe₃Pt) lay about as far below.", "r²SCAN can give a metal moments that are too large, or that the real one lacks, and can choose the wrong order."], "structure": {"cell": {"a": 3.884, "c": 4.08}, "sites": [["Sc", "1a", 0, 0, 0], ["Co", "2e", 0, 0.5, 0.5], ["Ru", "1c", 0.5, 0.5, 0], ["B", "1d", 0.5, 0.5, 0.5]], "relaxed_in": "r²SCAN", "before_relaxation": {"source": "a calculated one from the Alexandria database", "space_group": "P4/mmm", "cell": {"a": 3.88, "c": 4.102}, "sites": [["Sc", "1a", 0, 0, 0], ["Co", "2e", 0, 0.5, 0.5], ["Ru", "1c", 0.5, 0.5, 0], ["B", "1d", 0.5, 0.5, 0.5]]}}, "values": {"formation_energy_eV_per_atom": -0.339, "energy_above_hull_meV_per_atom": 100, "cohesive_energy_eV_per_atom": 5.53, "band_gap_eV": 0.0, "states_at_fermi_level_per_eV_per_atom": 0.4, "unenhanced_sommerfeld_coefficient_mJ_per_K2_per_mol_of_atoms": 0.94, "density_g_per_cm3": 7.41, "volume_Å3_per_atom": 12.31, "magnetic_order": "ferromagnetic", "kind_of_order_is_decided_in_this_method": true, "net_moment_μB_per_formula_unit": 1.88, "dimensions_of_bonding": 3, "is_polar": false, "nearest_neighbours_Å": {"Co–B": 1.94, "Ru–B": 2.04, "Sc–Ru": 2.75}, "neighbours": {"Sc": "4 Ru at 2.75 Å and 8 Co at 2.82 Å [cuboctahedron]", "Co": "2 B at 1.94 Å (180° apart), 4 Co at 2.75 Å, 4 Sc at 2.82 Å and 4 Ru at 2.82 Å", "Ru": "2 B at 2.04 Å (180° apart), 4 Sc at 2.75 Å and 8 Co at 2.82 Å", "B": "4 Co at 1.94 Å and 2 Ru at 2.04 Å [BCo₄Ru₂ octahedron]"}, "shortest_distances_of_other_pairs_Å": {"Sc–Sc": 3.88, "Ru–Ru": 3.88}, "lowest_mixture_of_other_formulas": [{"formula": "Sc2Ru5B4", "space_group": "Pbam", "share_of_atoms": 0.44, "formation_energy_eV_per_atom": -0.683, "structure_is_from": "the Materials Project"}, {"formula": "ScCo2", "space_group": "Fd-3m", "share_of_atoms": 0.3, "formation_energy_eV_per_atom": -0.275, "structure_is_from": "the Materials Project"}, {"formula": "Co", "share_of_atoms": 0.16}, {"formula": "ScCo2B2", "space_group": "I4/mmm", "share_of_atoms": 0.1, "formation_energy_eV_per_atom": -0.562, "structure_is_by_analogy": true}], "energy_above_that_mixture_meV_per_atom": 100}, "notes_on_the_results": {"notes": ["The formation energy is relative to hcp Sc (ferromagnetic in r²SCAN, unlike the real metal; the moments lower that metal by about 40 meV per Sc atom), ferromagnetic fcc Co (lower in r²SCAN than its usual form), hcp Ru and α-rhombohedral B."]}, "run_times": {"relaxation_and_ground_state": ["The learned potential PET-OMat, first guess at the structure, which DFT may not use (5 atoms): 9 s on 4 vCPUs (AMD EPYC).", "r²SCAN single point, 15 runs: from 4 s (5 atoms, 500 k-points, spin-polarised, light settings) to 42 s (10 atoms, 726 k-points, spin-polarised) on 4 vCPUs (Intel Xeon), summing to 4.7 min.", "r²SCAN single point, 3 runs (spin-polarised): from 11 s (10 atoms, 9×9×9 k-mesh) to 21 s (20 atoms, 160 k-points, light settings) on 16 vCPUs, summing to 45 s.", "r²SCAN relaxation (5 atoms, 588 k-points, spin-polarised, 5 steps): 31 s on 4 vCPUs (Intel Xeon).", "r²SCAN relaxation, 2 runs (10 atoms, spin-polarised): 16 s (7×7×7 k-mesh, 7 steps) and 16 s (726 k-points, 6 steps) on 16 vCPUs.", "r²SCAN single point with band energies (5 atoms, 1,452 k-points, bands at 307 k-points, spin-polarised): 6 s on 16 vCPUs (AMD EPYC).", "Together these used 43 vCPU-minutes."]}}